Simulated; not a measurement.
{"reaction": "Mg(iPr-amd)2 → Mg(iPr-amd) + iPr-amd", "what": "Loss of iPr-amd from bis(N,N'-diisopropylacetamidinato)magnesium as a radical, in the gas", "ligands": {"iPr-amd": "N,N'-diisopropylacetamidinato"}, "about": "Each species is calculated as one uncharged molecule in vacuum, in its lowest form found, whatever its form in a real solid, liquid or vapour. Molecules are chosen to fill series, and some have never been made.", "series": ["Loss of iPr-amd from M(iPr-amd)2 as a radical, in the gas", "Loss of X from MgX2 as a radical, in the gas"], "method": {"program": "The DFT code, in Gaussian basis sets, with all electrons and scalar relativity (X2C).", "structures": "Shapes, conformers and spins were searched with the learned potential OrbMol-v2. The lowest few of each spin were then relaxed in PBE0-D3(BJ), which also gave the harmonic vibrations. That used x2c-TZVPPall on C and H, and the energies' basis on other atoms.", "energies": "Single points on those structures, each with a search for lower electronic states, in x2c-TZVPPall (quadruple zeta from K on) with added diffuse functions, and with no counterpoise correction. Open shells are unrestricted, and so is a singlet where that lowers it. Each species has the spin that is lowest in ωB97M-V, which is the main method. ωB97M(2) is a double hybrid.", "thermal_terms": "An ideal gas at 1 bar, of rigid rotors with PBE0-D3(BJ)'s unscaled harmonic vibrations. The entropy of modes under about 100 cm⁻¹ is damped by Grimme's formula. Only one conformer counts, so entropies and free energies of floppy molecules are rough. All the methods share these terms, and the spin–orbit shift.", "charges_and_bond_orders": "Intrinsic charges and spin populations come from the DFT code's own form of intrinsic atomic orbitals, and bond orders are Wiberg–Mayer indices in similar orbitals.", "spin_orbit_coupling": "Only degenerate radicals' first-order lowering is counted, from their PBE0 orbitals, or for a free atom from the DFT code's built-in PBE atom."}, "check_against_measurements": "This reaction counts as unchecked, as the check had too few cases like it. On 36 measured main-group bond enthalpies (nearly all to H, halogens or alkyls, and none of them to Ga or In), ωB97M-V is off by a mean of 10 kJ/mol (3.1%), and passes the marks that were set beforehand.", "check_of_the_search": "Of 139 random reactions that were searched again, with 2.5 times the effort and other random starts, 0 of 263 species and 2 of 32 saddles came out over 4 kJ/mol lower. The largest fall in a barrier was 41 kJ/mol (13%). The reaction enthalpies moved by a mean of 0.1 kJ/mol (0.04%). That leaves out 1 whose repeat hadn't ended.", "products_less_reactants": {"enthalpy_at_298_K_kJ_per_mol": {"ωB97M-V": 451.8, "PBE0-D3(BJ)": 426.2, "r²SCAN-D4": 419.0, "ωB97M(2)": 438.6}, "agreement": "The 4 values agree on its sign. They span 33 kJ/mol, or 7% of ωB97M-V's.", "its_parts_kJ_per_mol": {"ωB97M-V electronic energy": 461.3, "spin–orbit shift": 0.0, "PBE0-D3(BJ) zero-point energy": -8.6, "heating to 298 K": -0.8}, "PBE0-D3(BJ)_entropy_at_298_K_J_per_mol_K": 208, "ωB97M-V_Gibbs_energy_at_1_bar_kJ_per_mol": {"298 K": 390, "500 K": 344, "700 K": 299}, "D3(BJ)_dispersion's_part_of_PBE0's_value_kJ_per_mol": 23.1}, "the_broken_bond_in_PBE0-D3(BJ)": {"ligand": "iPr-amd", "binds": "by 2 of its 2 possible donor atoms", "distances_Å": {"Mg–N": [2.048, 2.05]}, "sum_of_those_bonds'_orders": 0.38, "ligand's_intrinsic_charge_e": -0.78, "ligand's_Bader_charge_e": -0.86, "electronic_energy_to_part_the_unrelaxed_fragments_kJ_per_mol": 461, "their_relaxation_afterwards_kJ_per_mol": {"the rest": 0, "the ligand": -27}}, "ceilings_on_the_rate": {"method": "A rough ceiling, as no path was searched: the equilibrium constant, times the rate at which the two products would rejoin if every collision of hard spheres 5 Å across did so, and at most kT/h. A barrier to rejoining, a change of spin or the need to line up makes the real rate lower, perhaps by powers of ten. It's the forward rate alone, in the high-pressure limit, so a small molecule at a reactor's pressure can be far slower, and a surface far faster. The rates aren't checked against measurements, and an error of 10 kJ/mol changes one 8-fold at 300 °C. The methods share their entropies, whose error can be tenfold too, and isn't in the spread.", "200 °C": {"log10_of_the_rate_per_s": {"ωB97M-V": -29.0, "PBE0-D3(BJ)": -26.2, "r²SCAN-D4": -25.4, "ωB97M(2)": -27.6}, "spread_across_methods_in_powers_of_ten": 3.6, "in_ωB97M-V": {"set_by": "the products' parting", "ΔH_kJ_per_mol": 450, "log10_of_the_prefactor_of_exp(−ΔH/RT)_per_s": 20.6}}, "300 °C": {"log10_of_the_rate_per_s": {"ωB97M-V": -20.3, "PBE0-D3(BJ)": -17.9, "r²SCAN-D4": -17.3, "ωB97M(2)": -19.1}, "spread_across_methods_in_powers_of_ten": 3.0, "in_ωB97M-V": {"set_by": "the products' parting", "ΔH_kJ_per_mol": 449, "log10_of_the_prefactor_of_exp(−ΔH/RT)_per_s": 20.6}}, "400 °C": {"log10_of_the_rate_per_s": {"ωB97M-V": -14.1, "PBE0-D3(BJ)": -12.1, "r²SCAN-D4": -11.5, "ωB97M(2)": -13.1}, "spread_across_methods_in_powers_of_ten": 2.5, "in_ωB97M-V": {"set_by": "the products' parting", "ΔH_kJ_per_mol": 448, "log10_of_the_prefactor_of_exp(−ΔH/RT)_per_s": 20.6}}}, "species": [{"species": "Mg(iPr-amd)2", "name": "bis(N,N'-diisopropylacetamidinato)magnesium", "formula": "C16H34MgN4", "spin": "singlet", "starts_relaxed": {"by the learned potential": 48, "by DFT, until clearly higher": 2}, "in_PBE0-D3(BJ)": {"bonds_to_the_centre": [{"ligand": "iPr-amd", "count": 2, "binds": "by 2 of its 2 possible donor atoms", "distances_Å": {"Mg–N": [2.048, 2.05]}, "sum_of_those_bonds'_orders": 0.38, "ligand's_intrinsic_charge_e": -0.78}], "angles_degrees": {"N–Mg–N": [66, 134, 135]}, "centre's_charge_e": {"intrinsic": 1.56, "Bader": 1.72}, "dipole_moment_D": 0.05, "highest_filled_level_eV": -5.4, "orbital_gap_eV": 5.13, "zero_point_energy_kJ_per_mol": 1282.3, "entropy_at_298_K_J_per_mol_K": 746, "strongest_harmonic_infrared_bands_[cm⁻¹,km/mol]": [[1461, 210], [1526, 156], [1569, 1465], [3038, 198], [3117, 337]], "atoms_Å": "Mg 0.000 0.000 0.000; C -3.233 1.762 0.046; C -2.165 2.402 -0.827; C -2.548 2.307 -2.300; N -0.911 1.748 -0.561; C 0.278 2.284 -0.804; C 0.472 3.684 -1.314; N 1.302 1.475 -0.568; C 2.677 1.880 -0.699; C 3.493 0.695 -1.191; C 3.226 2.396 0.628; H -3.324 0.699 -0.193; H -4.207 2.231 -0.111; H -2.970 1.849 1.101; H -2.117 3.466 -0.554; H -3.511 2.786 -2.493; H -1.797 2.781 -2.934; H -2.620 1.257 -2.596; H 0.871 3.656 -2.330; H -0.459 4.244 -1.331; H 1.192 4.221 -0.698; H 2.775 2.682 -1.442; H 4.548 0.957 -1.299; H 3.419 -0.131 -0.479; H 3.120 0.344 -2.154; H 3.161 1.611 1.385; H 4.272 2.700 0.536; H 2.650 3.251 0.987; C 0.173 -2.337 -2.841; C -0.477 -2.898 -1.586; C -1.962 -3.153 -1.819; N -0.260 -1.968 -0.509; C -0.307 -2.290 0.777; C -0.510 -3.691 1.278; N -0.167 -1.262 1.604; C -0.118 -1.400 3.035; C 1.321 -1.544 3.524; C -0.779 -0.186 3.670; H 0.045 -3.011 -3.689; H -0.280 -1.375 -3.099; H 1.240 -2.174 -2.682; H 0.006 -3.862 -1.373; H -2.434 -3.575 -0.930; H -2.467 -2.211 -2.050; H -2.123 -3.842 -2.652; H 0.251 -3.950 2.014; H -1.480 -3.771 1.773; H -0.478 -4.420 0.473; H -0.677 -2.288 3.359; H 1.365 -1.643 4.612; H 1.899 -0.662 3.236; H 1.803 -2.416 3.080; H -0.254 0.725 3.369; H -1.816 -0.099 3.344; H -0.759 -0.246 4.760"}}, {"species": "Mg(iPr-amd)", "name": "(N,N'-diisopropylacetamidinato)magnesium", "formula": "C8H17MgN2", "spin": "doublet", "⟨S²⟩_in_ωB97M-V": 0.751, "starts_relaxed": {"by the learned potential": 32, "by DFT, until clearly higher": 2}, "in_PBE0-D3(BJ)": {"bonds_to_the_centre": [{"ligand": "iPr-amd", "count": 1, "binds": "by 2 of its 2 possible donor atoms", "distances_Å": {"Mg–N": [2.06, 2.063]}, "sum_of_those_bonds'_orders": 0.37, "ligand's_intrinsic_charge_e": -0.85}], "angles_degrees": {"N–Mg–N": [66]}, "centre's_charge_e": {"intrinsic": 0.85, "Bader": 0.88}, "centre's_intrinsic_spin_population": 0.84, "dipole_moment_D": 2.64, "highest_filled_level_eV": -4.14, "orbital_gap_eV": 2.81, "zero_point_energy_kJ_per_mol": 640.9, "entropy_at_298_K_J_per_mol_K": 487, "strongest_harmonic_infrared_bands_[cm⁻¹,km/mol]": [[1459, 104], [1521, 70], [1555, 546], [3040, 88], [3119, 151]], "atoms_Å": "Mg 0.000 0.000 0.000; C 1.164 3.430 -2.055; C 1.548 2.896 -0.680; C 0.753 3.598 0.409; N 1.320 1.477 -0.575; C 2.131 0.554 -1.075; C 3.438 0.871 -1.744; N 1.694 -0.691 -0.946; C 2.457 -1.842 -1.357; C 3.323 -2.368 -0.217; C 1.504 -2.921 -1.845; H 1.743 2.947 -2.844; H 0.106 3.233 -2.248; H 1.330 4.508 -2.122; H 2.609 3.128 -0.507; H 1.048 3.239 1.396; H -0.315 3.401 0.282; H 0.906 4.678 0.372; H 3.371 0.644 -2.810; H 4.239 0.259 -1.331; H 3.708 1.918 -1.636; H 3.118 -1.583 -2.195; H 3.905 -3.238 -0.529; H 2.691 -2.661 0.625; H 4.015 -1.602 0.140; H 2.046 -3.814 -2.162; H 0.907 -2.560 -2.684; H 0.818 -3.208 -1.042"}}, {"species": "iPr-amd", "name": "the neutral radical of the N,N'-diisopropylacetamidinato ligand", "formula": "C8H17N2", "smiles": "CC([N]C(C)C)=NC(C)C", "spin": "doublet", "⟨S²⟩_in_ωB97M-V": 0.785}], "run_times": ["search over shapes, conformers and spins, with the learned potential OrbMol-v2, 3 runs (27 to 55 atoms): 81 to 646 s each on 4 vCPUs (AMD EPYC).", "PBE0-D3(BJ) relaxations and vibrations, in the DFT code (55 atoms): 643 s on 32 vCPUs (AMD EPYC).", "single points in four functionals, with PBE0's charges and bond orders, in the DFT code (55 atoms): 287 s on 32 vCPUs (AMD EPYC).", "PBE0-D3(BJ) relaxations and vibrations, in the DFT code (28 atoms): 250 s on 16 vCPUs (AMD EPYC).", "single points in four functionals, with PBE0's charges and bond orders, in the DFT code (28 atoms): 117 s on 16 vCPUs (AMD EPYC).", "PBE0-D3(BJ) relaxations and vibrations, in the DFT code (27 atoms): 157 s on 8 vCPUs (AMD EPYC).", "single points in four functionals, with PBE0's charges and bond orders, in the DFT code (27 atoms): 99 s on 8 vCPUs (AMD EPYC).", "PBE0-D3(BJ) single points of the two unrelaxed fragments, in the DFT code (28 atoms): 19 s on 16 vCPUs (AMD EPYC)."]}